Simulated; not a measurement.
{"formula": "SrSc2F8", "space_group": "C2/m", "property": "point defect", "of": {"defect": "Mg on Sc's site"}, "method": {"name": "DD-RSH-CAM supercell at one k-point, with the atoms held where r²SCAN left them after a search in PBEsol, and corrected for its size, with a higher spin's energy counted from its closed shell's by a second code", "program": "VASP 6.6.1, with our DFT code for the band gap and the permittivities, our DFT code for the energy of a higher spin against its closed shell, and pydefect 0.10.1 for the correction", "known_error": "Four deep acceptors' levels were 0.4 to 1.2 eV deeper than measured. None of those checks against measurement had a state whose energy was counted from its closed shell's by a second code, as one is here."}, "notes": ["Charges from +1 to −1 were calculated, in a supercell of 66 atoms whose images lie 9.5 Å apart. There, at one mean-value k-point, away from Γ, VASP relaxed ten defect structures with PBEsol, and then, with r²SCAN, the best at each charge that the defect held. A relaxation stops, often at its first step in the second functional, once it is predicted to gain under 4 meV more in the first or 8 meV in the second, and that gain is counted. One that runs out of steps may have up to 50 meV left. The size correction (after Kumagai and Oba) uses a static permittivity of 10.9 to 13.7 by axis.", "In our tests on seven alkali halides, DD-RSH-CAM's gap was within 0.45 eV of the measured one in five, and 0.8 and 1.3 eV too wide in the two fluorides. So this gap may be too wide, and levels may lie nearer one edge or both than is given.", "The remaining notes are on the crystal's structure and ground state.", "The gap of a halide in r²SCAN is typically 25 to 35% too narrow, by our tests."], "caution": "Some of these results are doubtful; see the notes after them.", "structure": {"cell": {"a": 6.547, "b": 9.784, "c": 4.026, "beta": 100.07}, "sites": [["Sr", "2a", 0, 0, 0], ["Sc", "4h", 0, 0.3237, 0.5], ["F", "4g", 0, 0.2593, 0], ["F", "4i", 0.3928, 0, 0.2216], ["F", "8j", 0.1894, 0.1388, 0.5674]], "relaxed_in": "r²SCAN", "starting_structure": "a calculated one from the Alexandria database"}, "values": {"host_band_gap_eV": 11.94, "stable_charges": null, "transition_levels": [{"charges": "+1/0", "above_valence_band_eV": null, "below_conduction_band_eV": null}, {"charges": "0/-1", "above_valence_band_eV": 3.51, "below_conduction_band_eV": 8.43}]}, "ground_state": {"method": "r²SCAN", "program": "our DFT code", "energy_above_hull_meV_per_atom": 13, "magnetic_order": "none"}, "notes_on_the_results": {"notes": ["VASP then ran DD-RSH-CAM on three of the defect's structures and on the perfect cell, with the atoms held. Those are the states that were stable in r²SCAN or might become so, and the hybrid hasn't tested any other charge. The valence-band top is the perfect cell's highest level, moved by r²SCAN's step from its k-point to the true top, and the gap of 11.9 eV is DD-RSH-CAM's by our DFT code. DD-RSH-CAM's share of exact exchange falls from 100% at short range to 38% at long range, which is the inverse of the crystal's electronic permittivity, and is half way between at 0.3 Å.", "The study in r²SCAN has these doubts. At a charge of +1, but for the move of the valence-band top to HSE06's, holes are bound hardly more deeply than in the perfect crystal, if at all, and may lie on the host. So that charge isn't counted. Whether a charge more positive than 0 is stable isn't known, since that turns on an energy that this method can't give. The hybrid ran only on its structures, so a level beside a charge of +1 isn't settled here either.", "As the Fermi level rises through the gap, the defect's charge seems to go from +1 to 0, then −1. (+1/0) isn't settled, and came out 3.21 eV above the valence-band top and 8.73 eV below the conduction-band bottom. (0/−1) lies 3.51 eV above the valence-band top and 8.43 eV below the conduction-band bottom.", "At a charge of −1, it has 8 F at 2.12 to 2.25 Å, where Sc had 8 F at 2.11 to 2.18 Å. At a charge of 0, with one unpaired electron and 95% of the atoms' spin on two F, it has 8 F at 2.07 to 2.30 Å, where Sc had 8 F at 2.11 to 2.18 Å. At a charge of +1, with two unpaired electrons and 95% of the atoms' spin on four F, it has 8 F at 2.05 to 2.37 Å, where Sc had 8 F at 2.11 to 2.18 Å.", "Where a closed shell's last filled and first empty orbitals lay close in energy and were at least partly localised, our DFT code relaxed it in r²SCAN both without spin and as a triplet. For the charge of +1, where they lay 0.70 eV apart, the triplet was then relaxed in VASP too, and there it lies 1.28 eV lower than the closed shell, and so takes its place. Our DFT code then ran DD-RSH-CAM on both spins, each held at its own structure in r²SCAN. The higher spin's energy is VASP's for the closed shell plus our DFT code's difference, and its atoms' spins are our DFT code's, by Hirshfeld's partition. In DD-RSH-CAM the triplet at +1 is 1.74 eV lower than the closed shell, and takes its place. No state with opposed spins and no net moment was sought.", "At a charge of +1, DD-RSH-CAM leaves a force of 1.4 eV/Å, net of any in the perfect cell, on an atom, so that state might gain up to some tenths of an eV by relaxing.", "Each charge's spin was chosen at a k-point that splits degenerate levels, and in PBEsol unless another came close there or a triplet was run as above, so a higher one may be the true one. Only the nearest neighbours are listed, so longer bonds may be left out."]}, "run_times": {"this_property": ["Our DFT code, r²SCAN DFPT permittivity and Born charges with their ground state (11 atoms, 80 k-points, further k-points of its own for the field's response): 9 s on 16 vCPUs (AMD EPYC).", "Our DFT code, RPA@r²SCAN dielectric matrix at one q-point with its ground state (11 atoms, 5 k-points, 1,139 empty bands, 150 eV screening cutoff): 18 s on 16 vCPUs (Intel Xeon).", "Our DFT code, DD-RSH-CAM single point (11 atoms, 45 k-points): 32 s on 16 vCPUs (Intel Xeon).", "Our DFT code, DD-RSH-CAM's screened stand-in single point with band energies (11 atoms, 45 k-points, bands at 3 k-points): 19 s on 16 vCPUs (AMD EPYC).", "Our DFT code, r²SCAN single point (11 atoms, 80 k-points): 13 s on 4 vCPUs (Intel Xeon).", "Our DFT code, HSE06 single point with band energies (11 atoms, 45 k-points, bands at 3 k-points): 24 s on 16 vCPUs (AMD EPYC).", "Our DFT code, r²SCAN single point with band energies (11 atoms, 175 k-points, bands at 4 k-points): 20 s on 4 vCPUs (Intel Xeon).", "Our DFT code, r²SCAN DFPT Γ-point phonons, permittivity and Born charges with their ground state (11 atoms, 80 k-points, further k-points of its own for the field's response): 18 s on 16 vCPUs (AMD EPYC).", "pydefect, finite-size charge corrections, 14 runs: 2 to 3 s each on 4 vCPUs, summing to 33 s.", "Our DFT code, r²SCAN relaxation of a supercell's atoms, to compare its spins, 2 runs (66 atoms, 1 k-point): 29 s (2 steps) and 29 min (spin-polarised, 16 steps) on 4 vCPUs (Intel Xeon).", "Our DFT code, DD-RSH-CAM single point of a supercell, to compare its spins, 2 runs (66 atoms, 1 k-point): 2.5 min and 4.6 min (spin-polarised) on 4 vCPUs (Intel Xeon).", "Its runs, timed or not, include those on the perfect crystal, and the semilocal search for the defect's structures."]}}